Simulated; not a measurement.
{"formula": "NaBS2", "space_group": "R-3c", "property": "point defect", "of": {"defect": "Na vacancy"}, "method": {"name": "HSE06 supercell at one k-point, with the atoms held where r²SCAN left them after a search in PBEsol, and corrected for its size", "program": "VASP 6.6.1, with our DFT code for the band gap and the permittivities, and pydefect 0.10.1 for the correction", "known_error": "This sort of defect wasn't checked systematically, but donors' levels deeper than 0.1 eV were 0.3 eV from measured ones on average, and anion vacancies' 0.5 eV; it binds localised holes less deeply than our study in r²SCAN, by up to 2 eV in the widest gaps."}, "notes": ["Charges from +1 to −1 were calculated, in a supercell of 48 atoms whose images lie 10.0 Å apart. There, at one mean-value k-point, away from Γ, VASP relaxed five defect structures with PBEsol, and then, with r²SCAN, the best at each charge that the defect held. A relaxation stops, often at its first step in the second functional, once it is predicted to gain under 4 meV more in the first or 8 meV in the second, and that gain is counted. One that runs out of steps may have up to 50 meV left. The size correction (after Kumagai and Oba) uses a static permittivity of 7.4 to 9.5 by axis.", "The remaining notes are on the crystal's structure and ground state.", "The gap in r²SCAN is typically 20 to 30% too narrow, by our tests."], "caution": "Some of these results are doubtful; see the notes after them.", "values": {"host_band_gap_eV": 3.5, "stable_charges": [0, -1], "further_charges_may_be_stable": true, "transition_levels": [{"charges": "0/-1", "above_valence_band_eV": null, "below_conduction_band_eV": null}]}, "structure": {"cell": {"a": 15.09, "c": 7.475}, "sites": [["Na", "18e", 0.4624, 0, 0.25], ["B", "18e", 0.1182, 0, 0.25], ["S", "18e", 0.2354, 0, 0.25], ["S", "18e", 0.8764, 0, 0.25]], "relaxed_in": "r²SCAN", "starting_structure": "a measured one from the Crystallography Open Database"}, "ground_state": {"method": "r²SCAN", "program": "our DFT code", "energy_above_hull_meV_per_atom": 3, "magnetic_order": "none"}, "notes_on_the_results": {"notes": ["VASP then ran HSE06 on two of the defect's structures and on the perfect cell, with the atoms held. Those are the states that were stable in r²SCAN or might become so, and the hybrid hasn't tested any other charge. The valence-band top is the perfect cell's highest level, moved by r²SCAN's step from its k-point to the true top, and the gap of 3.5 eV is HSE06's by our DFT code.", "As the Fermi level rises through the gap, the defect's charge goes from 0 to −1. (0/−1) isn't settled: at a charge of 0, the study in r²SCAN, with self-interaction taken out, traps its hole, and the hybrid binds it less than that study does, and by under 0.6 eV if at all, on a structure from that study. It isn't known whether the defect can turn positive.", "Counting from the valence-band top, the study from r²SCAN's energies, in the same gap, has (0/−1) at 0.70 eV. That study's energy at a charge of 0 isn't plain r²SCAN's, whose self-interaction tends to spread a carrier. The trapped hole's energy is taken from its orbital, as calculated in the same structure without that carrier.", "At a charge of −1, its 7 nearest S (at first 2.95 to 3.43 Å away) move by up to 0.3 Å outwards and 0.1 Å inwards, and its 2 nearest B (at first 3.40 Å away) move about 0.05 Å outwards.", "With self-interaction taken out, the study in r²SCAN traps a hole 0.70 eV from the valence-band top, at a charge of 0. Methods can differ by half an eV or more on such a carrier, even on one structure.", "These further numbers aren't settled. A state at a charge of 0 isn't counted, since a carrier is bound less than in r²SCAN with its self-interaction taken out. If it is counted, then by HSE06's own states, at 0 and −1, (0/−1) lies 0.23 eV above the valence-band top.", "No starting structure put a second hole into the first one's distortion, so a state with two may lie lower than any here, which would deepen its level or add one.", "HSE06 often makes so wide a gap too narrow, by a few tenths of an eV or, in the widest, by over 2 eV, so levels may lie further from one edge or both than is given, and one just inside the true gap may be missed."]}, "run_times": {"this_property": ["Our DFT code, r²SCAN single point (24 atoms, 3×3×3 k-mesh): 10 s on 4 vCPUs (Intel Xeon).", "Our DFT code, HSE06 single point with band energies (24 atoms, 3×3×3 k-mesh, bands at 2 k-points): 94 s on 16 vCPUs (Intel Xeon).", "Our DFT code, r²SCAN single point with band energies (24 atoms, 54 k-points, bands at 4 k-points): 15 s on 4 vCPUs (Intel Xeon).", "Our DFT code, r²SCAN DFPT Γ-point phonons, permittivity and Born charges with their ground state (24 atoms, 32 k-points, further k-points of its own for the field's response): 1.8 min on 16 vCPUs (Intel Xeon).", "pydefect, finite-size charge corrections, 13 runs: 3 to 5 s each on 4 vCPUs (AMD EPYC), summing to 45 s.", "Its runs, timed or not, include those on the perfect crystal, and the semilocal search for the defect's structures."]}}